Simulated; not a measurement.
{"formula": "Ba2Ca4Ni", "space_group": "I4/mmm", "property": "relaxed structure and formation energy", "method": {"name": "r²SCAN", "program": "dft", "known_error": "On magnetic metals in our tests, it missed measured formation enthalpies by 0.08 eV per atom and volumes by 2% on average. Its competing phases and elements may have used any of our builds. Put on one zero, their energies agreed within 0.13 meV per atom in nine of ten, but about one magnetic run in fifty ended in another state."}, "notes": ["A learned potential took the relaxation's first steps, and DFT finished it. No distortion of lower symmetry was looked for, except any that an order of spins or orbitals brings, so the crystal may be unstable against one.", "The hull is built from a list of measured and predicted phases of these elements, in the same method. Most of those were relaxed by a learned potential and then loosely by DFT, which in a few left the potential's cell as it was.", "In our tests the cohesive energies of 22 transition metals missed by 0.4 eV per atom on average, and a compound carries its elements' errors in proportion.", "The states at the Fermi level are averaged over about 0.1 eV.", "A label such as Ca1 counts that element's sites, in the structure's order.", "Our list of phases has no other structure of this formula, so none was compared.", "r²SCAN can give a metal moments that are too large, or that the real one lacks, and can choose the wrong order."], "caution": "Some of these results are doubtful; see the notes after them.", "structure": {"cell": {"a": 5.522, "c": 21.976}, "sites": [["Ba", "4e", 0, 0, 0.3177], ["Ca", "4c", 0, 0.5, 0], ["Ca", "4e", 0, 0, 0.1218], ["Ni", "2a", 0, 0, 0]], "relaxed_in": "r²SCAN", "before_relaxation": {"source": "a calculated one from the Alexandria database", "space_group": "I4/mmm", "cell": {"a": 5.533, "c": 21.323}, "sites": [["Ba", "4e", 0, 0, 0.3194], ["Ca", "4c", 0, 0.5, 0], ["Ca", "4e", 0, 0, 0.1252], ["Ni", "2a", 0, 0, 0]]}}, "values": {"formation_energy_eV_per_atom": 0.055, "energy_above_hull_meV_per_atom": 92, "cohesive_energy_eV_per_atom": 2.38, "band_gap_eV": 0.0, "states_at_fermi_level_per_eV_per_atom": 0.53, "unenhanced_sommerfeld_coefficient_mJ_per_K2_per_mol_of_atoms": 1.24, "density_g_per_cm3": 2.45, "volume_Å3_per_atom": 47.86, "magnetic_order": "ferromagnetic", "kind_of_order_is_decided_in_this_method": false, "net_moment_μB_per_formula_unit": 0.43, "dimensions_of_bonding": 3, "is_polar": false, "nearest_neighbours_Å": {"Ca–Ni": 2.68, "Ba–Ca": 4.12}, "neighbours": {"Ba": "5 Ca (4 at 4.12 and 1 at 4.30 Å) and 4 Ba at 4.91 Å [4 more Ca at 4.87 Å]", "Ca1": "2 Ni at 2.76 Å (180° apart)", "Ca2": "1 Ni at 2.68 Å, 4 Ca at 3.85 Å and 5 Ba (4 at 4.12 and 1 at 4.30 Å)", "Ni": "6 Ca (2 at 2.68 and 4 at 2.76 Å) [octahedron]"}, "energy_above_that_mixture_meV_per_atom": 92}, "notes_on_the_results": {"notes": ["The formation energy is relative to bcc Ba, fcc Ca and ferromagnetic fcc Ni.", "The magnetic order is undecided, since no order with opposed spins was tried."]}, "run_times": {"relaxation_and_ground_state": ["The learned potential PET-OMat, first guess at the structure, which DFT may not use (7 atoms): 13 s on 4 vCPUs (Intel Xeon).", "r²SCAN single point, 4 runs (7 atoms): from 12 s (100 k-points, light settings) to 51 s (100 k-points, spin-polarised, light settings) on 4 vCPUs (Intel Xeon), summing to 2.2 min.", "r²SCAN relaxation, 3 runs (7 atoms): from 20 s (392 k-points, 4 steps) to 76 s (147 k-points, spin-polarised, 7 steps) on 16 vCPUs (Intel Xeon), summing to 2.2 min.", "r²SCAN relaxation (7 atoms, 147 k-points, 5 steps): 23 s on 4 vCPUs (Intel Xeon).", "r²SCAN single point with band energies (7 atoms, 243 k-points, bands at 65 k-points, spin-polarised): 70 s on 16 vCPUs (Intel Xeon).", "Together these used 66 vCPU-minutes."]}}